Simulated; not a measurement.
{"series": "Ions by the loss of X from In(OSiMe3)X2, in the gas", "what_changes": "the ligand X", "about": "These values are gathered from the members' own records, and the series may have further members that aren't given here. A pair of members is compared in the methods that have both. The methods disagree on it if two put it in opposite orders, each by more than any stated margin, and it's otherwise too close to tell if one is within that margin. Signs are counted likewise. A percentage is null where the mean size is within the margin. Agreement between methods doesn't show that they're right.", "quantities": [{"quantity": "the threshold at 0 K of dissociative attachment, with the electron on what is lost, in eV", "methods_and_checks": ["A threshold is the least energy that an electron has to bring for the parts at rest, with no barrier or resonance calculated, and a negative one means that the step gives out energy. Single points in PySCF, in a triple-zeta basis with diffuse functions (quadruple zeta for CCSD(T)), on ωB97X-D3(BJ) structures, with a shared spin–orbit shift and, unless the value is vertical, zero-point energy. A member may never have been made. Each ion has the lowest form that any start reached. Other isomers weren't searched for, and may lie lower. Thresholds of attachment aren't checked against measurements."], "members": [{"member": "e⁻ + InH2(OSiMe3) → InH(OSiMe3) + H⁻ (X = H)", "ωB97M-V": 2.2, "PBE0-D3(BJ)": 2.2, "r²SCAN-D4": 2.1, "B2GP-PLYP-D3(BJ)": 2.31, "CCSD(T)": 2.22}, {"member": "e⁻ + InMe2(OSiMe3) → InMe(OSiMe3) + CH3⁻ (X = Me)", "ωB97M-V": 2.64, "PBE0-D3(BJ)": 2.61, "r²SCAN-D4": 2.47, "B2GP-PLYP-D3(BJ)": 2.61}, {"member": "e⁻ + InCl2(OSiMe3) → InCl(OSiMe3) + Cl⁻ (X = Cl)", "ωB97M-V": 0.2, "PBE0-D3(BJ)": 0.17, "r²SCAN-D4": 0.12, "B2GP-PLYP-D3(BJ)": 0.18}], "agreement": {"margin": 0.05, "all methods": {"on_each_member's_sign": {"agree": 3, "disagree": 0}, "on_each_pair's_order": {"agree": 3, "disagree": 0}}, "PBE0-D3(BJ) against ωB97M-V": {"on_each_member's_sign": {"agree": 3, "disagree": 0}, "on_each_pair's_order": {"agree": 3, "disagree": 0}, "mean_difference": -0.02, "mean_absolute_difference_as_percent_of_the_mean_size": 1.2, "mean_absolute_difference_in_changes_between_members_as_percent_of_their_mean_size": 1.2}, "r²SCAN-D4 against ωB97M-V": {"on_each_member's_sign": {"agree": 3, "disagree": 0}, "on_each_pair's_order": {"agree": 3, "disagree": 0}, "mean_difference": -0.117, "mean_absolute_difference_as_percent_of_the_mean_size": 6.9, "mean_absolute_difference_in_changes_between_members_as_percent_of_their_mean_size": 3.7}, "B2GP-PLYP-D3(BJ) against ωB97M-V": {"on_each_member's_sign": {"agree": 3, "disagree": 0}, "on_each_pair's_order": {"agree": 3, "disagree": 0}, "mean_difference": 0.02, "mean_absolute_difference_as_percent_of_the_mean_size": 3.2, "mean_absolute_difference_in_changes_between_members_as_percent_of_their_mean_size": 5.7}}}, {"quantity": "the threshold at 0 K of dissociative ionisation, in eV", "methods_and_checks": ["A threshold is the least energy that an electron has to bring for the parts at rest, with no barrier or resonance calculated, and a negative one means that the step gives out energy. Single points in PySCF, in a triple-zeta basis with diffuse functions (quadruple zeta for CCSD(T)), on ωB97X-D3(BJ) structures, with a shared spin–orbit shift and, unless the value is vertical, zero-point energy. A member may never have been made. Each ion has the lowest form that any start reached. Other isomers weren't searched for, and may lie lower. The check that follows covers only the members that are marked as within it. On 16 measured thresholds of dissociative ionisation (of halomethanes, three hydrides and three carbonyls), ωB97M-V is off by a mean of 0.25 eV (2.1%), which passes the limit of 3% that was set beforehand, as do its trends."], "members": [{"member": "e⁻ + InH2(OSiMe3) → InH(OSiMe3)⁺ + H + 2 e⁻ (X = H)", "ωB97M-V": 9.69, "PBE0-D3(BJ)": 9.53, "r²SCAN-D4": 9.59, "B2GP-PLYP-D3(BJ)": 9.57, "CCSD(T)": 9.72}, {"member": "e⁻ + InMe2(OSiMe3) → InMe(OSiMe3)⁺ + CH3 + 2 e⁻ (X = Me)", "ωB97M-V": 9.07, "PBE0-D3(BJ)": 8.93, "r²SCAN-D4": 8.8, "B2GP-PLYP-D3(BJ)": 8.97}, {"member": "e⁻ + InCl2(OSiMe3) → InCl(OSiMe3)⁺ + Cl + 2 e⁻ (X = Cl)", "ωB97M-V": 11.22, "PBE0-D3(BJ)": 11.13, "r²SCAN-D4": 11.18, "B2GP-PLYP-D3(BJ)": 11.18}], "agreement": {"margin": 0.05, "all methods": {"on_each_member's_sign": {"agree": 3, "disagree": 0}, "on_each_pair's_order": {"agree": 3, "disagree": 0}}, "PBE0-D3(BJ) against ωB97M-V": {"on_each_member's_sign": {"agree": 3, "disagree": 0}, "on_each_pair's_order": {"agree": 3, "disagree": 0}, "mean_difference": -0.13, "mean_absolute_difference_as_percent_of_the_mean_size": 1.3, "mean_absolute_difference_in_changes_between_members_as_percent_of_their_mean_size": 3.3}, "r²SCAN-D4 against ωB97M-V": {"on_each_member's_sign": {"agree": 3, "disagree": 0}, "on_each_pair's_order": {"agree": 3, "disagree": 0}, "mean_difference": -0.137, "mean_absolute_difference_as_percent_of_the_mean_size": 1.4, "mean_absolute_difference_in_changes_between_members_as_percent_of_their_mean_size": 10.7}, "B2GP-PLYP-D3(BJ) against ωB97M-V": {"on_each_member's_sign": {"agree": 3, "disagree": 0}, "on_each_pair's_order": {"agree": 3, "disagree": 0}, "mean_difference": -0.0867, "mean_absolute_difference_as_percent_of_the_mean_size": 0.9, "mean_absolute_difference_in_changes_between_members_as_percent_of_their_mean_size": 3.7}}}, {"quantity": "the threshold at 0 K of dissociative attachment, with the electron on what remains, in eV", "methods_and_checks": ["A threshold is the least energy that an electron has to bring for the parts at rest, with no barrier or resonance calculated, and a negative one means that the step gives out energy. Single points in PySCF, in a triple-zeta basis with diffuse functions (quadruple zeta for CCSD(T)), on ωB97X-D3(BJ) structures, with a shared spin–orbit shift and, unless the value is vertical, zero-point energy. A member may never have been made. Each ion has the lowest form that any start reached. Other isomers weren't searched for, and may lie lower. Thresholds of attachment aren't checked against measurements."], "members": [{"member": "e⁻ + InH2(OSiMe3) → InH(OSiMe3)⁻ + H (X = H)", "ωB97M-V": 0.91, "PBE0-D3(BJ)": 0.84, "r²SCAN-D4": 0.85, "B2GP-PLYP-D3(BJ)": 0.81, "CCSD(T)": 0.83}, {"member": "e⁻ + InMe2(OSiMe3) → InMe(OSiMe3)⁻ + CH3 (X = Me)", "ωB97M-V": 0.74, "PBE0-D3(BJ)": 0.71, "r²SCAN-D4": 0.52, "B2GP-PLYP-D3(BJ)": 0.64}, {"member": "e⁻ + InCl2(OSiMe3) → InCl(OSiMe3)⁻ + Cl (X = Cl)", "ωB97M-V": 0.54, "PBE0-D3(BJ)": 0.57, "r²SCAN-D4": 0.57, "B2GP-PLYP-D3(BJ)": 0.44}], "agreement": {"margin": 0.05, "all methods": {"on_each_member's_sign": {"agree": 3, "disagree": 0}, "on_each_pair's_order": {"agree": 2, "disagree": 0, "too_close_to_tell": 1}}, "PBE0-D3(BJ) against ωB97M-V": {"on_each_member's_sign": {"agree": 3, "disagree": 0}, "on_each_pair's_order": {"agree": 3, "disagree": 0}, "mean_difference": -0.0233, "mean_absolute_difference_as_percent_of_the_mean_size": 5.9, "mean_absolute_difference_in_changes_between_members_as_percent_of_their_mean_size": 27.0}, "r²SCAN-D4 against ωB97M-V": {"on_each_member's_sign": {"agree": 3, "disagree": 0}, "on_each_pair's_order": {"agree": 2, "disagree": 0, "too_close_to_tell": 1}, "mean_difference": -0.0833, "mean_absolute_difference_as_percent_of_the_mean_size": 14.2, "mean_absolute_difference_in_changes_between_members_as_percent_of_their_mean_size": 67.6}, "B2GP-PLYP-D3(BJ) against ωB97M-V": {"on_each_member's_sign": {"agree": 3, "disagree": 0}, "on_each_pair's_order": {"agree": 3, "disagree": 0}, "mean_difference": -0.1, "mean_absolute_difference_as_percent_of_the_mean_size": 13.7, "mean_absolute_difference_in_changes_between_members_as_percent_of_their_mean_size": 0.0}}}]}